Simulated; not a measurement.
{"formula": "Sr2Fe(BO3)2", "space_group": "C2/m", "property": "dielectric response", "method": {"name": "r²SCAN+U (U = 2.5 eV on Fe) finite displacements for the vibrations and the Born charges, by forces and Berry phases, and HSE06 perturbation theory for the electronic permittivity, at 0 K, in its magnetic order and averaged over that order's domains", "program": "dft", "known_error": "In our tests of this method on magnetic insulators in which HSE06 gave a value, most of them with a U, the electronic permittivity was typically 5% from the measured one (12 crystals, whose mean errors reached 10%), and the static one typically 7% (15, many measured at room temperature, whose mean errors reached 21%)."}, "notes": ["Perturbation theory here doesn't take r²SCAN with spin, so the electronic permittivity is HSE06's, on the same structure.", "The indices and the reflectance, at normal incidence, hold well below the gap and above the vibrations, and the polarisability is by Clausius and Mossotti's relation. A single permittivity is a mean over directions, and the single index and the reflectance follow from the mean electronic permittivity. The principal indices are listed lowest first, and the birefringence is their spread.", "Tensors have x along a and y in the plane of a and b, and a Born tensor is that of the atom at its site's listed position, with a row for each direction of the field. An element's sites are numbered in the structure's order.", "The listed frequencies are harmonic, at Γ and transverse, with each degenerate set given once, and a negative one is imaginary. Stability away from Γ wasn't calculated.", "The remaining notes are on the crystal's structure and ground state.", "In our tests on oxides, the gap in r²SCAN with a U missed measured ones by 0.5 eV on average, and was about as often too wide as too narrow.", "r²SCAN+U can choose the wrong magnetic order, or give one to a crystal that really has none."], "caution": "Some of these results are doubtful; see the notes after them.", "values": {"static_permittivity": null, "electronic_permittivity": 3.13, "ionic_permittivity": null, "refractive_index": 1.77, "principal_refractive_indices": [1.715, 1.791, 1.803], "birefringence": 0.089, "reflectance_below_the_gap": 0.077, "electronic_polarisability_Å3_per_formula_unit": 12.7, "static_permittivity_tensor": null, "electronic_permittivity_tensor": [[3.19, 0, 0.06], [0, 3.25, 0], [0.06, 0, 2.95]], "born_charges_e": [{"site": "Sr", "mean": 2.53, "tensor": [[2.57, 0, 0.03], [0, 2.57, 0], [-0.01, 0, 2.46]]}, {"site": "Fe", "mean": 2.3, "tensor": [[2.27, 0, -0.2], [0, 2.38, 0], [-0.09, 0, 2.26]]}, {"site": "B", "mean": 2.06, "tensor": [[2.58, 0, 0.64], [0, 2.81, 0], [0.55, 0, 0.77]]}, {"site": "O1", "mean": -1.87, "tensor": [[-2.55, 0, -0.52], [0, -1.6, 0], [-0.44, 0, -1.45]]}, {"site": "O2", "mean": -1.94, "tensor": [[-1.87, 0.37, -0.03], [0.36, -2.48, -0.03], [-0.03, 0.04, -1.46]]}], "infrared_active_frequencies_cm-1": [155, 160, 179, 193, 215, 237, 249, 311, 338, 567, 609, 731, 935, 1202, 1269], "permittivity_that_each_adds": null, "other_optical_frequencies_cm-1": [-271, 112, 126, 148, 170, 208, 213, 258, 347, 566, 593, 782, 943, 1117, 1263], "highest_polar_longitudinal_frequency_cm-1": 1394}, "structure": {"cell": {"a": 9.216, "b": 5.114, "c": 6.188, "beta": 118.74}, "sites": [["Sr", "4i", 0.2085, 0, 0.69], ["Fe", "2a", 0, 0, 0], ["B", "4i", 0.4449, 0, 0.2406], ["O", "4i", 0.2786, 0, 0.161], ["O", "8j", 0.0319, 0.2678, 0.2785]], "relaxed_in": "r²SCAN+U (U = 2.5 eV on Fe)", "starting_structure": "a calculated one from the Alexandria database"}, "ground_state": {"method": "r²SCAN+U", "program": "dft", "energy_above_hull_meV_per_atom": 0, "magnetic_order": "antiferromagnetic"}, "notes_on_the_results": {"notes": ["The static permittivity is too unsure to count as a result. A vibration at Γ is imaginary, at 271i cm⁻¹, so in r²SCAN+U the crystal would distort, unless zero-point motion or heat holds it. The ions' response holds only at a minimum. Moving the atoms along the vibration at 271i cm⁻¹ would lower the space group to P-1. As calculated, the static permittivity would be 11.1 along b, and from 9.23 to 10.4 in the plane of a and c, with a mean of 10.3.", "The lowest optical vibration's kinetic energy is 99% O, and the highest one's 75% B and 25% O.", "By site, the lowest vibration's kinetic energy is 99% O2.", "The structure's symmetry forbids piezoelectricity.", "For comparison, the crystal was relaxed again and calculated wholly in PBEsol, with a U of 3.5 eV on Fe. Its volume there is 1.5% smaller. Its gap on the k-mesh is then 3.02 eV. That gives a mean electronic permittivity of 3.55 and a static one of 11.4, with the lowest vibration at 108 cm⁻¹. That relaxation, and any run in PBEsol with phonons or Berry phases, count in this record's times, but not in its values.", "The remaining notes are on the crystal's structure and ground state.", "The lowest calculated mixture of competing phases rests on the fitted energy of Fe, with which that metal's compounds are usually off by 0.1 eV for each of its atoms, and seldom by over 0.3. Alloys and other metal-rich compounds of Fe are left out in r²SCAN+U, and one of them might lower the mixture."]}, "run_times": {"this_property": ["r²SCAN+U finite-difference Γ-point phonons with their ground state (22 atoms, 48 k-points, spin-polarised): 44 min on 16 vCPUs (AMD EPYC).", "r²SCAN+U single point with Berry-phase polarisation, 34 runs (22 atoms, 60 k-points, spin-polarised): 11 to 67 s each on 16 vCPUs, summing to 23 min.", "HSE06 single point (22 atoms, 12 k-points, spin-polarised): 5.8 min on 16 vCPUs (Intel Xeon).", "HSE06 DFPT permittivity and Born charges with their ground state (22 atoms, 12 k-points, spin-polarised): 7.8 min on 16 vCPUs (AMD EPYC).", "PBEsol+U single point, 3 runs (22 atoms, spin-polarised): from 13 s to 37 s (both of those: 48 k-points) on 16 vCPUs, summing to 71 s.", "PBEsol+U single point, 2 runs (22 atoms, 24 k-points, spin-polarised, light settings): 15 to 18 s each on 4 vCPUs (Intel Xeon).", "PBEsol+U search for the lowest filling of the orbitals, 2 runs (22 atoms, 12 k-points, spin-polarised, light settings): 26 s to 3.0 min each on 4 vCPUs (Intel Xeon).", "PBEsol+U relaxation (22 atoms, 48 k-points, spin-polarised, 11 steps): 27 s on 16 vCPUs (Intel Xeon).", "PBEsol+U single point with band energies, 2 runs (22 atoms, 144 k-points, spin-polarised): 24 s (bands at 145 k-points) and 34 s (bands at 44 k-points) on 16 vCPUs.", "PBEsol+U DFPT Γ-point phonons, permittivity and Born charges with their ground state (22 atoms, 48 k-points, 96-point k-mesh for the field's response in a reduced basis, spin-polarised): 70 min on 16 vCPUs (Intel Xeon).", "Together these used 41 vCPU-hours."]}}